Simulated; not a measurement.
{"formula": "SbBO3", "space_group": "P-1", "property": "electric field gradients and quadrupole couplings", "method": {"name": "r²SCAN+rVV10", "program": "dft", "known_error": "In our tests on 74 crystals, 83 quadrupole couplings of various elements lay typically 10% from the measured ones, and within 25% four times in five, though small ones can be far off."}, "notes": ["The gradients are for atoms at rest. Vzz is the tensor's principal value of largest size. A coupling is the size of eQVzz/h, for the isotope's tabulated quadrupole moment Q (Stone, IAEA, INDC(NDS)-0833, 2021). A site's number counts its element's sites in the structure's order.", "Spin–orbit coupling is left out, which can move the gradients at and beside Sb. In our tests it moved some heavy elements' by next to nothing, and Bi's in Bi₂Se₃ by over half.", "The remaining notes are on the crystal's structure and ground state.", "The gap in r²SCAN+rVV10 is typically 20 to 30% too narrow, by our tests."], "caution": "The crystal's structure or ground state is in some doubt; see the notes after the results.", "values": {"sites": {"Sb": {"Vzz_1e21_V_per_m2": -35.8, "asymmetry": 0.14, "Vzz_axis": "at 53° to its shortest bond (to O)", "isotope": "121Sb", "quadrupole_coupling_size_MHz": 470, "highest_NQR_line_MHz": 140}, "B": {"Vzz_1e21_V_per_m2": 2.68, "asymmetry": 0.19, "isotope": "11B", "quadrupole_coupling_size_MHz": 2.63, "highest_NQR_line_MHz": 1.33}, "O1": {"Vzz_1e21_V_per_m2": 6.89, "asymmetry": 0.72, "isotope": "17O", "quadrupole_coupling_size_MHz": 4.26, "highest_NQR_line_MHz": 1.18}, "O2": {"Vzz_1e21_V_per_m2": -9.18, "asymmetry": 0.79, "isotope": "17O", "quadrupole_coupling_size_MHz": 5.68, "highest_NQR_line_MHz": 1.56}, "O3": {"Vzz_1e21_V_per_m2": 8.99, "asymmetry": 0.55, "isotope": "17O", "quadrupole_coupling_size_MHz": 5.57, "highest_NQR_line_MHz": 1.59}}}, "structure": {"cell": {"a": 4.759, "b": 6.378, "c": 6.175, "alpha": 90.38, "beta": 78.74, "gamma": 46.13}, "sites": [["Sb", "2i", -0.1489, 0.3978, 0.2445], ["B", "2i", 0.2452, 0.0095, 0.788], ["O", "2i", 0.0299, 0.9985, 0.2237], ["O", "2i", 0.1091, 0.2647, 0.9069], ["O", "2i", 0.3506, 0.2282, 0.3206]], "relaxed_in": "r²SCAN+rVV10", "starting_structure": "a calculated one from the Materials Project"}, "ground_state": {"method": "r²SCAN+rVV10", "program": "dft", "energy_above_hull_meV_per_atom": 54, "magnetic_order": "none"}, "notes_on_the_results": {"notes": ["By Löwdin's projections, Sb's p orbital along the axis of Vzz holds 0.79 electrons, and the two across it 0.49 each on average. These counts move charge from anions to cations, so they compare only between sites with like neighbours, and to about 0.03 electron. In our tests such counts followed large changes of a gradient, but not always those of about 10%.", "The remaining notes are on the crystal's structure and ground state.", "The crystal's relaxation moved far from the starting structure.", "Another structure of this formula, one built by analogy with a form of BiBO₃, in space group P2_1/c, lies 20 meV per atom below the crystal."]}, "run_times": {"this_property": ["r²SCAN+rVV10 single point with electric field gradients (10 atoms, 320 k-points): 13 s on 16 vCPUs (Intel Xeon).", "r²SCAN+rVV10 single point (10 atoms, 320 k-points): 8 s on 16 vCPUs (AMD EPYC).", "Together these used 5.6 vCPU-minutes."]}}